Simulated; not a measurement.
{"formula": "Sr5Fe3F19", "space_group": "Cc", "property": "electric field gradients and quadrupole couplings", "method": {"name": "r²SCAN+U (U = 2.5 eV on Fe)", "program": "dft", "known_error": "In our tests on 74 crystals, none a known magnet or with a U, 83 quadrupole couplings lay typically 10% from the measured ones, but small ones can be far off, and in four salts with nearly degenerate d orbitals Fe's Mössbauer splittings were mostly 1.6 to 3 times too large."}, "notes": ["The gradients are for atoms at rest. Vzz is the tensor's principal value of largest size. A coupling is the size of eQVzz/h, for the isotope's tabulated quadrupole moment Q (Stone, IAEA, INDC(NDS)-0833, 2021). A site's number counts its element's sites in the structure's order.", "The gradients are those of the magnetic state, whose order, uneven filling of the orbitals or slight distortion can give a site a gradient or an asymmetry that the structure's symmetry forbids. Where it makes a site's atoms differ, the largest is given. An NQR line leaves out the hyperfine field of that order, which would split it.", "The remaining notes are on the crystal's structure and ground state.", "In our tests on five chlorides and bromides, the gap in r²SCAN with a U was up to 1.5 eV too narrow. We have tested no fluoride, whose gap may be several eV too narrow.", "r²SCAN+U can choose the wrong magnetic order, or give one to a crystal that really has none."], "caution": "Some of these results are doubtful; see the notes after them.", "values": {"sites": {"Sr1": {"Vzz_1e21_V_per_m2": 6.7, "asymmetry": 0.96, "Vzz_axis": "at 71° to its shortest bond (to F)", "isotope": "87Sr", "quadrupole_coupling_size_MHz": 49.4, "highest_NQR_line_MHz": 7.58}, "Sr2": {"Vzz_1e21_V_per_m2": 2.95, "asymmetry": 0.87, "Vzz_axis": "towards a neighbouring F", "isotope": "87Sr", "quadrupole_coupling_size_MHz": 21.8, "highest_NQR_line_MHz": 3.4}, "Sr3": {"Vzz_1e21_V_per_m2": 7.58, "asymmetry": 0.32, "Vzz_axis": "at 56° to its shortest bond (to F)", "isotope": "87Sr", "quadrupole_coupling_size_MHz": 55.9, "highest_NQR_line_MHz": 9.24}, "Sr4": {"Vzz_1e21_V_per_m2": -3.29, "asymmetry": 0.91, "Vzz_axis": "at 12° to its shortest bond (to F)", "isotope": "87Sr", "quadrupole_coupling_size_MHz": 24.3, "highest_NQR_line_MHz": 3.76}, "Sr5": {"Vzz_1e21_V_per_m2": 4.73, "asymmetry": 0.65, "Vzz_axis": "at 74° to its shortest bond (to F)", "isotope": "87Sr", "quadrupole_coupling_size_MHz": 34.9, "highest_NQR_line_MHz": 5.61}, "Fe1": {"Vzz_1e21_V_per_m2": 4.21, "asymmetry": 0.76}, "Fe2": {"Vzz_1e21_V_per_m2": 2.51, "asymmetry": 0.2}, "Fe3": {"Vzz_1e21_V_per_m2": 6.55, "asymmetry": 0.13}, "F1": {"Vzz_1e21_V_per_m2": 5.53, "asymmetry": 0.08}, "F2": {"Vzz_1e21_V_per_m2": 6.27, "asymmetry": 0.19}, "F3": {"Vzz_1e21_V_per_m2": 5.91, "asymmetry": 0.36}, "F4": {"Vzz_1e21_V_per_m2": 1.07, "asymmetry": 0.49}, "F5": {"Vzz_1e21_V_per_m2": 4.99, "asymmetry": 0.44}, "F6": {"Vzz_1e21_V_per_m2": 6.06, "asymmetry": 0.26}, "F7": {"Vzz_1e21_V_per_m2": 5.81, "asymmetry": 0.32}, "F8": {"Vzz_1e21_V_per_m2": 5.99, "asymmetry": 0.35}, "F9": {"Vzz_1e21_V_per_m2": 6.47, "asymmetry": 0.38}, "F10": {"Vzz_1e21_V_per_m2": 6.39, "asymmetry": 0.17}, "F11": {"Vzz_1e21_V_per_m2": 5.17, "asymmetry": 0.37}, "F12": {"Vzz_1e21_V_per_m2": 6.52, "asymmetry": 0.49}, "F13": {"Vzz_1e21_V_per_m2": 4.94, "asymmetry": 0.36}, "F14": {"Vzz_1e21_V_per_m2": -2.44, "asymmetry": 0.48}, "F15": {"Vzz_1e21_V_per_m2": 6.86, "asymmetry": 0.41}, "F16": {"Vzz_1e21_V_per_m2": 6.61, "asymmetry": 0.33}, "F17": {"Vzz_1e21_V_per_m2": 6.63, "asymmetry": 0.56}, "F18": {"Vzz_1e21_V_per_m2": 5.13, "asymmetry": 0.55}, "F19": {"Vzz_1e21_V_per_m2": 7.82, "asymmetry": 0.54}}}, "structure": {"cell": {"a": 16.101, "b": 14.229, "c": 7.323, "beta": 116.89}, "sites": [["Sr", "4a", 0, 0.0269, 0], ["Sr", "4a", 0.0496, 0.271, 0.3566], ["Sr", "4a", 0.2208, 0.4359, 0.054], ["Sr", "4a", 0.2496, 0.0668, 0.5341], ["Sr", "4a", 0.4172, 0.2272, 0.2392], ["Fe", "4a", 0.1499, 0.1715, 0.9342], ["Fe", "4a", 0.3191, 0.3351, 0.6401], ["Fe", "4a", 0.4751, 0.0014, 0.4489], ["F", "4a", 0.0365, 0.384, 0.0677], ["F", "4a", 0.0497, 0.0945, 0.7489], ["F", "4a", 0.0591, 0.2033, 0.0391], ["F", "4a", 0.084, 0.0983, 0.3894], ["F", "4a", 0.0908, 0.4452, 0.5054], ["F", "4a", 0.0919, 0.2728, 0.7398], ["F", "4a", 0.1747, 0.0676, 0.1364], ["F", "4a", 0.2244, 0.2386, 0.559], ["F", "4a", 0.2314, 0.403, 0.3941], ["F", "4a", 0.2383, 0.1033, 0.8705], ["F", "4a", 0.244, 0.2548, 0.1052], ["F", "4a", 0.2696, 0.415, 0.7841], ["F", "4a", 0.3562, 0.063, 0.3506], ["F", "4a", 0.376, 0.3855, 0.2456], ["F", "4a", 0.39, 0.2576, 0.5426], ["F", "4a", 0.4029, 0.4377, 0.6721], ["F", "4a", 0.406, 0.2844, 0.9082], ["F", "4a", 0.4145, 0.1053, 0.7892], ["F", "4a", 0.4711, 0.0564, 0.186]], "relaxed_in": "r²SCAN+U (U = 2.5 eV on Fe)", "starting_structure": "a calculated one from the Materials Project"}, "ground_state": {"method": "r²SCAN+U", "program": "dft", "energy_above_hull_meV_per_atom": 10, "magnetic_order": "antiferromagnetic", "kind_of_order_is_decided_in_this_method": false}, "notes_on_the_results": {"notes": ["Where the asymmetry is near 1, Vzz's sign and axis say little.", "The remaining notes are on the crystal's structure and ground state.", "The crystal's relaxation began in space group P1 with 54 atoms in the primitive cell, and ended within 0.03 Å of the higher symmetry of space group Cc.", "The magnetic order is undecided, since the lowest states are too close to rank with confidence."]}, "run_times": {"this_property": ["r²SCAN+U single point with electric field gradients (54 atoms, 60 k-points, spin-polarised): 5.9 min on 16 vCPUs (AMD EPYC)."]}}